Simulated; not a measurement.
{"formula": "Mo3Sn", "space_group": "Pm-3n", "property": "phonon spectrum", "method": {"name": "harmonic phonons by finite displacements in r²SCAN", "program": "The DFT code for the forces and phonopy 4.13 for the interpolation, with our own scripts for the force constants and sums", "known_error": "In our tests on crystals that r²SCAN makes metals without moments, the entropy at 298 K was typically 2% from the measured one and at worst 13% too low (13 crystals), the highest optical frequency at Γ, without any longitudinal shift, typically 4% and at worst 14% (14), and the zone's boundary wasn't tested."}, "notes": ["The force constants are from frozen waves at 4 distinct wavevectors, on a superlattice that is at least 10 Å across.", "The electrons are smeared by 0.15 eV, which weakens any anomaly that comes from the Fermi surface.", "The sums over the modes are given whether or not the crystal survives to each temperature, and leave out anharmonicity, thermal expansion and the electrons' part.", "The k-points can move a metal's low modes far: in our tests a denser mesh raised one by half in one metal, and made a large imaginary one real in another.", "An instability that the Fermi surface causes between the calculated wavevectors could be missed, as could a weak one to a uniform strain.", "The Debye temperature is that of a Debye spectrum with the same mean frequency, and can lie far from the usual one, which rests on the sound waves.", "The dispersion's lines are in the reciprocal axes of the conventional cell, and run from Γ up to the wave that doubles the primitive cell. A point with * is interpolated, which is least sure for the lowest branches, and can make a real mode imaginary.", "The values leave out spin–orbit coupling.", "The remaining notes are on the crystal's structure and ground state.", "r²SCAN puts grey tin, the reference for Sn, about 0.1 eV per atom too far below white tin, the metal (against the real difference in Mehl et al., arXiv:2010.07168). So a metal's formation energy can be about 0.1 eV too high for each Sn atom, as our fit to measured intermetallics also finds, with a wide scatter. That changes its energy above the hull only where elemental Sn is a competing phase."], "structure": {"cell": {"a": 5.093}, "sites": [["Mo", "6c", 0.25, 0, 0.5], ["Sn", "2a", 0, 0, 0]], "relaxed_in": "r²SCAN", "starting_structure": "a calculated one from the Materials Project"}, "values": {"has_imaginary_modes": false, "highest_frequency_cm-1": 257, "optical_frequencies_at_gamma_cm-1": [106, 106, 106, 137, 137, 137, 197, 197, 197, 202, 202, 202, 203, 205, 205, 222, 222, 222, 243, 243, 243], "frequencies_at_zone_boundary_cm-1": {"X": [81, 81, 86, 86, 140, 140, 157, 157, 170, 170, 174, 174, 191, 191, 211, 211, 220, 220, 230, 230, 240, 240, 244, 244], "M": [98, 98, 132, 133, 138, 150, 160, 161, 161, 162, 182, 184, 184, 196, 196, 196, 218, 219, 219, 245, 246, 246, 250, 253], "R": [130, 130, 130, 130, 130, 130, 167, 167, 167, 167, 183, 183, 195, 195, 195, 195, 195, 195, 249, 249, 249, 249, 249, 249]}, "dispersion_cm-1": {"(ζ, 0, 0)": {"ζ = 0": [0, 0, 0, 106, 106, 106, 137, 137, 137, 197, 197, 197, 202, 202, 202, 203, 205, 205, 222, 222, 222, 243, 243, 243], "ζ = 1/8*": [25, 25, 54, 105, 105, 110, 137, 137, 149, 196, 196, 197, 197, 199, 200, 204, 205, 210, 224, 226, 226, 240, 244, 244], "ζ = 1/4*": [48, 48, 101, 102, 102, 122, 138, 138, 175, 185, 185, 189, 194, 194, 204, 206, 207, 219, 228, 232, 233, 233, 244, 244], "ζ = 3/8*": [68, 68, 95, 95, 138, 139, 139, 141, 174, 175, 175, 191, 191, 197, 203, 208, 210, 225, 229, 230, 238, 238, 244, 244], "ζ = 1/2": [81, 81, 86, 86, 140, 140, 157, 157, 170, 170, 174, 174, 191, 191, 211, 211, 220, 220, 230, 230, 240, 240, 244, 244]}, "(ζ, ζ, 0)": {"ζ = 0": [0, 0, 0, 106, 106, 106, 137, 137, 137, 197, 197, 197, 202, 202, 202, 203, 205, 205, 222, 222, 222, 243, 243, 243], "ζ = 1/8*": [35, 49, 66, 104, 109, 110, 137, 148, 150, 190, 193, 195, 198, 198, 200, 203, 208, 209, 227, 228, 230, 240, 242, 244], "ζ = 1/4*": [65, 90, 101, 117, 117, 122, 136, 169, 174, 176, 179, 188, 193, 197, 199, 202, 211, 212, 231, 237, 238, 239, 241, 246], "ζ = 3/8*": [88, 99, 122, 130, 134, 134, 148, 165, 166, 175, 181, 187, 195, 197, 197, 200, 210, 210, 223, 243, 245, 246, 246, 249], "ζ = 1/2": [98, 98, 132, 133, 138, 150, 160, 161, 161, 162, 182, 184, 184, 196, 196, 196, 218, 219, 219, 245, 246, 246, 250, 253]}, "(ζ, ζ, ζ)": {"ζ = 0": [0, 0, 0, 106, 106, 106, 137, 137, 137, 197, 197, 197, 202, 202, 202, 203, 205, 205, 222, 222, 222, 243, 243, 243], "ζ = 1/8*": [54, 54, 77, 108, 108, 109, 146, 150, 150, 185, 194, 194, 196, 197, 197, 207, 207, 210, 230, 231, 231, 240, 240, 243], "ζ = 1/4*": [96, 96, 113, 113, 120, 128, 160, 174, 174, 176, 185, 185, 191, 191, 191, 206, 206, 213, 233, 233, 233, 245, 245, 248], "ζ = 3/8*": [120, 120, 122, 122, 128, 131, 172, 172, 174, 177, 177, 184, 196, 196, 197, 199, 199, 203, 234, 235, 235, 253, 253, 254], "ζ = 1/2": [130, 130, 130, 130, 130, 130, 167, 167, 167, 167, 183, 183, 195, 195, 195, 195, 195, 195, 249, 249, 249, 249, 249, 249]}}, "density_of_states": {"bin_width_cm-1": 20, "percent_of_modes": [0, 0, 1, 1, 5, 8, 9, 5, 13, 20, 12, 11, 15]}, "mean_frequency_cm-1": 181, "mean_frequency_by_element_cm-1": {"Mo": 183, "Sn": 173}, "debye_temperature_of_the_mean_frequency_K": 347, "widest_gap_cm-1": 0, "zero_point_energy_meV_per_atom": 33.6, "vibrational_free_energy_meV_per_atom": {"50 K": 33, "100 K": 31, "200 K": 15, "298 K": -11, "600 K": -135, "1000 K": -359}, "vibrational_entropy_J_per_K_mol_atoms": {"50 K": 1.8, "100 K": 8.5, "200 K": 21.3, "298 K": 30.3, "600 K": 47.2, "1000 K": 59.8}, "isochoric_heat_capacity_J_per_K_mol_atoms": {"50 K": 5.0, "100 K": 14.6, "200 K": 21.5, "298 K": 23.3, "600 K": 24.5, "1000 K": 24.8}, "isochoric_specific_heat_at_298_K_J_per_g_K": 0.229, "mean_on_site_force_constant_N_per_m": {"Mo": 202, "Sn": 237}, "rms_displacement_along_one_axis_at_298_K_Å": {"Mo": 0.057, "Sn": 0.059}, "rms_displacement_along_one_axis_at_0_K_Å": {"Mo": 0.032, "Sn": 0.031}}, "ground_state": {"method": "r²SCAN", "program": "dft", "energy_above_hull_meV_per_atom": 55, "magnetic_order": "none"}, "notes_on_the_results": {"notes": ["The zone's boundary is listed only where a wave doubles the cell. The softest mode there has 54% of its kinetic energy on Mo and 46% on Sn, and moves the atoms mostly across the wavevector. Sn moves furthest.", "The spectrum has no gap wider than 6 cm⁻¹."]}, "run_times": {"this_property": ["r²SCAN single point (8 atoms, 864 k-points): 11 s on 4 vCPUs (AMD EPYC).", "r²SCAN single point, 8 runs: from 26 s (8 atoms, 864 k-points) to 61 s (16 atoms, 432 k-points) on 16 vCPUs (AMD EPYC), summing to 6.1 min.", "phonopy, phonon spectrum and thermal properties from given force constants (8 atoms): 2 s on 4 vCPUs (AMD EPYC).", "phonopy, phonon density of states from given force constants (8 atoms): 2 s on 4 vCPUs (AMD EPYC).", "phonopy, phonon dispersion from given force constants (8 atoms): 2 s on 4 vCPUs (AMD EPYC).", "Together these used 98 vCPU-minutes."]}}